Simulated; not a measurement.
{"film": "amorphous In–Zn oxide (In:Zn = 2:1)", "defect": "one H in an oxygen vacancy", "method": "Plane-wave PAW DFT in VASP 6.6.1, with the potentials In_d, Ga_d_GW, Zn, O and H, at 450 eV, in a periodic amorphous cell of about 72 metal atoms, made self-consistent at the one k-point (¼, ¼, ¼). Each run begins with a rough one in PBEsol, which in a charged cell gives a BRMIX warning, as it starts from neutral atoms. Every run is a single point at a structure that r²SCAN relaxed in our DFT code, in a cell that a learned potential had quenched. A defect's structure is a minimum from a search about one site. It needn't be the lowest there, nor its charge the stable one. The cell has one defect for about 100 O, and a uniform background cancels any charge. Its O are matched to the perfect film's by the least movement, which also names any vacant site, and a distance from the defect is from the nearest of that site and its H. r²SCAN and LAK are meta-GGAs, and HSE06 is a screened hybrid. A quadrupole coupling, as NMR sees it, is C_Q = eQV_zz/h, where V_zz is the largest principal value in size of the electric field gradient at the nucleus, with the atoms at rest and no spin. η is that tensor's asymmetry, from 0 to 1, and near 1 the sign of C_Q means little. Q is 2.85783 for ²H, −25.58 for ¹⁷O, 772 for ¹¹⁵In, 107 for ⁷¹Ga and 122 for ⁶⁷Zn, in mb (Pyykkö, Mol. Phys. 116, 1328, 2018), the last good to 8%. The cores are frozen, so their polarisation is left out. The atoms described are any H, any hydroxyl's O, the nearest metal to any H on metal and, where electrons are trapped, the nearby metal or pair of metals whose spheres gain most s electrons in r²SCAN. Beside an H, those must also match the metals that hold the electrons in our DFT code. If that leaves no O or no metal, the most changed one is added, which is that within 4 Å whose 1s level the defect moves most, up or down. In, Ga and Zn count as bonded to O within 2.65, 2.35 and 2.5 Å, and to H within 2.45, 2.2 and 2.25, and H to O within 1.3.", "film's_making": "The film is modelled by 8 cubic, periodic and stoichiometric cells of 168 atoms, with no surface and no hydrogen of their own. A learned potential cooled each from a melt, at 30 K/ps from 1,900 to 700 K, at no pressure. Most compositions were cooled more slowly, but those like this one then tend to crystallise. r²SCAN relaxed the cells to zero pressure, though a cube keeps a shear stress of about 1 GPa, and aged them: it put a vacancy (neutral, and +2) or a proton at each O, or a hydride beside each metal atom, relaxed, undid that and relaxed again, and kept any form that was over 0.04 eV lower with no O–O or metal–metal bond. A wider search can still find lower ones. A sputtered or ALD film isn't made so, and its structure may differ.", "known_errors": "Against PySCF's r²SCAN with all electrons in 11 small molecules, the gradients at In, Ga and Zn were on average 10 to 12% too small with the usual potentials, and 2 to 4% with semicore ones, which free the next s and p shells. With either they were about 4% too small at O, and 3% too large at H. In four cells of amorphous InGaZnO₄, semicore potentials raised In's by 10%, Ga's by 9% and Zn's by 4%. No value here is corrected for that. In five defects' cells with the usual potentials, a cutoff of 600 eV or four k-points moved an element's in r²SCAN by under 1% on average. No larger cell was tried, and no second code has repeated a film.", "lab_check": "Against seven measured couplings of Zn, Ga and O in crystalline oxides and hydroxides, r²SCAN's median miss was 20%, which misses our bar of 15%, LAK's 20% and HSE06's 18%. r²SCAN's were 20 to 26% too small at three Ga, 43% at the one Zn, and up to 17% too large at three O. With semicore potentials, which we tried afterwards, its median miss was 18%. We found none at In or H, or in a film.", "series": "Quadrupole couplings: single H atoms in oxygen vacancies in amorphous In–Zn oxide (In:Zn = 2:1)", "cell": {"name": "cell 8, site 97", "atoms_with_no_defect": "In48 Zn24 O96", "side_Å": 13.08, "film's_density_g/cm³": 6.48}, "charge": "+1", "hydrogen_is": "H on metal", "metals_about_the_vacant_site_in_the_perfect_film": "In3", "atoms_within_4_Å_of_the_defect_or_described_below,_by_their_numbers_in_this_cell,_xyz_in_Å": "the vacant site: 0.16 -0.13 0.05; H 167: 0.00 0.00 0.00; In 32: 1.24 -0.73 -1.09; In 25: -0.35 1.23 1.37; O 110: -0.46 -0.57 2.71; O 92: 0.52 -2.88 -0.35; O 159: -2.31 1.58 0.68; O 145: 2.93 -1.17 0.05; O 120: 0.43 2.97 0.29; O 100: 1.76 0.98 -2.29; O 163: 0.34 -1.44 -2.78; O 98: 1.69 1.28 2.39; O 102: -2.45 -0.23 -1.94; In 29: -1.05 -3.02 1.22; O 164: -2.77 -1.89 0.68; Zn 49: 1.67 2.67 -1.38; Zn 65: -3.30 -0.05 1.27; In 36: 3.42 0.40 1.38; O 74: 3.00 2.09 0.17; Zn 70: -1.14 -0.47 -3.44; Zn 66: -2.84 -2.16 -1.24; In 17: -3.16 1.77 -1.27; O 133: 0.62 -3.32 2.38", "about_this_form": ["The film doesn't go back once this defect is undone, so its changes include a lasting rearrangement."], "nuclei": [{"nucleus": "²H of atom 167", "is": "an H on metal", "neighbours_(and_how_many_O_each_metal_has)": "In at 1.80 Å (4 O), In at 1.87 Å (5 O); nearest O at 2.81 and 2.88 Å", "C_Q_MHz": {"r²SCAN": 0.084, "LAK": 0.086, "HSE06": 0.086}, "η": {"r²SCAN": 0.11, "LAK": 0.11, "HSE06": 0.11}}, {"nucleus": "¹⁷O of atom 100", "is": "the most changed O within 4 Å", "neighbours_(and_how_many_O_each_metal_has)": "Zn at 1.92 Å (5 O), Zn at 1.94 Å (4 O), In at 2.15 Å (4 O)", "from_the_defect_Å": 3.05, "in_the_perfect_film": "Zn at 1.95 Å (4 O), Zn at 2.02 Å (5 O), In at 2.18 Å (5 O), In at 2.44 Å (6 O)", "moved_from_there_Å": 0.43, "in_the_perfect_film_in_r²SCAN": {"C_Q_MHz": 1.94, "η": 0.35}, "C_Q_MHz": {"r²SCAN": 3.5, "LAK": 3.18, "HSE06": 3.74}, "η": {"r²SCAN": 0.21, "LAK": 0.25, "HSE06": 0.22}}, {"nucleus": "¹¹⁵In of atom 32", "is": "the nearest metal to an H on metal", "neighbours": "O at 2.04, 2.09, 2.15 and 2.38 Å; H at 1.80 Å; nearest metal In at 3.29 Å", "from_the_defect_Å": 1.68, "in_the_perfect_film": "O at 2.05, 2.05, 2.06, 2.18 and 2.34 Å; nearest metal Zn at 3.27 Å", "moved_from_there_Å": 0.38, "in_the_perfect_film_in_r²SCAN": {"C_Q_MHz": -247, "η": 0.67}, "C_Q_MHz": {"r²SCAN": -176, "LAK": -174, "HSE06": -187}, "η": {"r²SCAN": 0.26, "LAK": 0.28, "HSE06": 0.2}}], "other_atoms_within_4_Å": {"columns": "the atom (and its neighbours), its distance from the defect in Å, C_Q in MHz in the perfect film in r²SCAN, the same here in r²SCAN, LAK and HSE06, and η here in r²SCAN", "rows": ["In 25 (5 O and 1 H, was 6 O) 1.87 143 -66 -65 -72 0.62", "O 110 (In3, was In4) 2.76 3.60 4.68 4.35 4.92 0.29", "O 92 (In4) 2.80 2.93 2.31 2.15 2.45 0.22", "O 159 (In2Zn, was In3Zn) 2.88 2.57 2.85 2.65 2.99 0.45", "O 145 (In3) 2.96 5.18 4.45 4.04 4.76 0.24", "O 120 (In2Zn2) 3.02 -2.49 2.58 2.40 2.75 0.77", "O 163 (In2Zn, was In2Zn2) 3.13 3.21 3.84 3.57 4.05 0.21", "O 98 (In4) 3.13 2.71 2.28 2.10 2.46 0.82", "O 102 (In2Zn2) 3.13 -2.30 -2.35 -2.25 -2.45 0.23", "In 29 (5 O) 3.34 -153 -214 -213 -227 0.30", "O 164 (InZn3) 3.42 2.19 -2.63 -2.50 -2.74 0.49", "Zn 49 (5 O, was 4 O) 3.44 -23.2 -16.7 -16.9 -17.7 0.65", "Zn 65 (4 O) 3.53 10.4 6.9 7.1 7.0 0.69", "In 36 (5 O) 3.56 -219 158 155 167 0.96", "O 74 (In3Zn) 3.60 -2.28 -2.46 -2.27 -2.62 0.31", "Zn 70 (4 O) 3.65 21.0 21.4 21.7 22.0 0.62", "Zn 66 (4 O) 3.78 22.9 16.9 17.3 17.2 0.63", "In 17 (5 O) 3.83 76 -69 -68 -72 0.34", "O 133 (In3) 3.97 5.90 5.07 4.66 5.38 0.36"]}, "run_times": ["r²SCAN ground state, with core levels and field gradients, in VASP, 2 runs (168 atoms): 753 to 833 s each on 16 vCPUs (AMD EPYC).", "LAK ground state, with core levels and field gradients, in VASP (168 atoms): 621 s on 16 vCPUs (Intel Xeon).", "HSE06 ground state, with core levels and field gradients, in VASP (168 atoms): 1,878 s on 16 vCPUs (Intel Xeon)."]}